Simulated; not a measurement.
{"subject": "Diffusion of one Ge adatom on monolayer 1T-HfSe₂", "series": ["Adatoms on monolayer 1T-HfSe₂, in which the adatom changes", "Ge adatoms on free-standing monolayers, in which the monolayer changes"], "substrate": "The cell has Hf₁₆Se₃₂ and one adatom, in 15.02 × 15.02 Å at 60°, and is 18.6 Å high. The sheet is free-standing, with no atom held, and its unstrained r²SCAN+rVV10 lattice constant is 3.755 Å. The clean slab was relaxed in each semilocal method, also from one random shake, which found nothing lower by over 0.02 eV.", "method": {"r²SCAN+rVV10": "Plane-wave PAW in the DFT code, with a cutoff of 450 eV (the middle of a smooth one), 2 × 2 k-points centred on Γ, Gaussian smearing of 0.01 eV extrapolated to zero, and a dipole correction. Spin is collinear, with a free moment. Each site and saddle is converged to 0.03 eV/Å on DFT's own forces, and each saddle's DFT curvature along its path is negative or nearly zero, unless a doubt says otherwise. Forces had an SCF tolerance of 1e-6 eV an atom, which is looser than the default. Each energy had the default, and the program's search for lower electronic states.", "rev-vdW-DF2": "Converged in the same way at its own lattice constant (-0.1%), with a cutoff of 420 eV. Its points began at r²SCAN+rVV10's, and it had no search of its own for other sites or paths.", "PBEsol": "Converged in the same way at its own lattice constant (-1.2%), with a cutoff of 420 eV. Its points began at r²SCAN+rVV10's, and it had no search of its own for other sites or paths.", "HSE06+D3(BJ)": "Single points on r²SCAN+rVV10's structures, at 420 eV, with the search for lower electronic states. D3 has its published weights, under which its coefficients can jump along a path, so the barriers are HSE06's without it. Only each route's highest saddle was repeated.", "search": "The learned potential PET-MAD-S v1.6.0 and then PET-OMat-S v1.0.0, corrected to this case's 20 r²SCAN+rVV10 points, proposed the structures. From 8 unlike places it found 2 sites and traced 2 paths between sites. Exchange with the surface's atoms isn't covered. Every energy here is DFT's, but which sites a saddle joins, and the stability of each point in other directions, rest on that corrected potential.", "left_out": "The energies have no zero-point or thermal part, and no spin–orbit coupling. The cell is neutral, and the surface has no defects but those named."}, "known_errors": ["Against 87 measured barriers on flat faces, mostly of metals, r²SCAN+rVV10's median error is 26% (0.08 eV), more often too high than too low, which misses our mark of 20%. Between cases that share an adatom or a substrate and differ by over 0.1 eV, it has the right order in 169 of 186 pairs, with a mean error of 47% of the mean difference. The measurements have errors too, and those of different laboratories sometimes differ severalfold. Only 9 of them aren't on metals (Ge(001), Si(001), TiO2(110), graphene), and there the median error is 31% (0.09 eV), or 26% in PBEsol.", "Against 26 measured adsorption energies of metal atoms, nearly all on metals, r²SCAN+rVV10's median error is 26% (0.53 eV; always guessing the measured median gives 15%), and it binds too strongly in 21. That misses our mark of 10%.", "A harder search from other starts, begun on another potential, was made for 10 random cases of this sort. It changed 1 of 8 barriers by over 0.03 eV (+0.03 eV), and 1 more had a value in only one of the searches. Rearranged structures are only met by chance, and it met one over 0.1 eV below the usual search's lowest in none of those cases. In one its lowest site was 0.4 eV (15%) higher.", "In 5 random cases on sheets, a wider cell changed barriers by a mean of 0.01 eV (2% of their mean size) and at most 0.02 eV, and adsorption energies by a mean of 0.03 eV (1% of their mean size) and at most 0.08 eV. In 1 case the larger cell gave no barrier."], "meanings": "An adsorption energy is from the clean slab and the free atom, and is negative where the atom binds. A barrier for hopping is the highest saddle on the lowest route that was found from the adatom's lowest site to a copy of it, less that site's energy. A structure counts as rearranged, and not as a site, if an atom of the slab has left its place, or if the adatom lies over 2 Å below where it would touch the slab from above (by covalent radii).", "doubts": ["Some of these results are doubtful; see the notes after them."], "energies_eV": {"barrier for hopping, in the easiest direction": {"r²SCAN+rVV10": 0.602, "rev-vdW-DF2": 0.519, "PBEsol": 0.582, "HSE06": 0.694}, "adsorption energy": {"r²SCAN+rVV10": -2.128, "rev-vdW-DF2": -2.424, "PBEsol": -2.91, "HSE06+D3(BJ)": -2.196}}, "agreement_between_methods": ["The barrier for hopping spans 0.175 eV among these 4 methods, or 29% of their mean size.", "The adsorption energy spans 0.782 eV among these 4 methods, or 32% of their mean size.", "They agree on the sign of each energy that more than one of them gives."], "rates_per_second": {"about": "At 25, 100, 250 and 400 °C, for crossing one copy of that saddle from the site that its barrier counts from, by transition-state theory with no tunnelling or recrossing. Every method takes r²SCAN+rVV10's prefactors, which treat the adatom alone, on a held slab, as a quantum harmonic oscillator. The prefactors haven't been checked against measurements, and an error of 0.1 eV in a barrier changes a rate 49-fold at 25 °C and 5.6-fold at 400 °C.", "hopping, in the easiest direction": {"prefactor": "3.1e12, 3.1e12, 3.1e12, 3.1e12 (from vibrations of 3.2, 3.2 and 5.4 THz at the site, and 4.1 and 4.3 THz across the saddle)", "r²SCAN+rVV10": "2.1e2, 2.3e4, 4.9e6, 9.6e7", "rev-vdW-DF2": "5.3e3, 3.0e5, 3.1e7, 4.0e8", "PBEsol": "4.5e2, 4.3e4, 7.6e6, 1.4e8", "HSE06": "5.8e0, 1.3e3, 6.4e5, 2.0e7", "fastest_over_slowest": "9.1e2, 2.3e2, 49, 20"}}, "routes_in_r²SCAN+rVV10": {"barrier for hopping, in the easiest direction": "Routes of this height span the whole plane. On the corrected potential one of them has 2 moves, of 2.2 and 2.2 Å, and advances by (1.9, 3.2) Å."}, "sites_and_saddles_in_r²SCAN+rVV10": {"lowest site": {"place": "the site above Hf", "nearest_neighbours_A": "3 Se at 2.62, 1 Hf at 2.81", "height_over_the_clean_slab's_outermost_atom_A": 1.31, "most_displaced_atom_of_the_slab": "Se, by 0.14 Å", "adatom's_Bader_charge_e": 0.48, "adatom's_Hirshfeld_moment_muB": 0.0, "highest_filled_and_lowest_empty_level_at_the_sampled_k_points_from_the_vacuum_eV": {"r²SCAN+rVV10": [-5.0, -4.79], "HSE06+D3(BJ)": [-5.02, -4.63]}, "atoms_around_the_adatom_A": "Ge 0.00 0.00 0.00; Se 1.99 1.15 -1.25; Se 0.00 -2.30 -1.25; Se -1.99 1.15 -1.25; Hf 0.00 0.00 -2.81; Se 3.75 -2.17 -1.30; Se 0.00 4.34 -1.30; Se -3.76 -2.17 -1.30"}, "saddle of the hop": {"energy_over_the_lowest_site_eV": 0.602, "place": "0.6 Å from the site above a chalcogen of the lower plane", "nearest_neighbours_A": "2 Se at 2.47, 1 Se at 3.13, 1 Hf at 3.42", "height_over_the_clean_slab's_outermost_atom_A": 1.47, "most_displaced_atom_of_the_slab": "Hf, by 0.13 Å", "adatom's_Bader_charge_e": 0.71, "adatom's_Hirshfeld_moment_muB": 0.25, "cell's_moment_muB": 1.0, "adatom's_rough_share_of_the_motion_along_the_path": 0.87, "atoms_around_the_adatom_A": "Ge 0.00 0.00 0.00; Se -1.96 -0.45 -1.43; Se 1.96 -0.45 -1.43; Se 0.00 2.79 -1.42; Hf 0.00 -1.62 -3.01; Se 0.00 -3.73 -1.43; Hf 1.89 1.76 -3.06; Hf -1.89 1.76 -3.06"}, "other site 1": {"energy_over_the_lowest_site_eV": 0.312, "place": "the site above a chalcogen of the lower plane", "nearest_neighbours_A": "3 Se at 2.52, 2 Hf at 3.63, 1 Hf at 3.64", "height_over_the_clean_slab's_outermost_atom_A": 1.29, "most_displaced_atom_of_the_slab": "Hf, by 0.13 Å", "adatom's_Bader_charge_e": 0.83, "adatom's_Hirshfeld_moment_muB": 0.0, "cell's_moment_muB": 0.5, "atoms_around_the_adatom_A": "Ge 0.00 0.00 0.00; Se 1.91 -1.10 -1.22; Se -0.01 2.21 -1.22; Se -1.92 -1.09 -1.22; Hf 1.92 1.11 -2.87; Hf 0.00 -2.22 -2.87; Hf -1.94 1.12 -2.88"}}, "clean_surface": {"band_edges_on_a_Γ_centred_3x3_mesh_from_the_vacuum_eV": {"r²SCAN+rVV10": [-5.9, -4.94], "HSE06+D3(BJ)": [-6.1, -4.78]}, "the_same_at_the_k_points_of_the_adatom's_runs,_which_can_miss_the_edges": {"r²SCAN+rVV10": [-5.9, -4.95], "HSE06+D3(BJ)": [-6.1, -4.78]}}, "free_atom": {"moment_muB": {"r²SCAN+rVV10": 2.0, "rev-vdW-DF2": 2.0, "PBEsol": 2.0, "HSE06+D3(BJ)": 2.0}}, "notes_on_the_results": {"doubts": ["In r²SCAN+rVV10 the saddle of the hop and other site 1 have partly filled or nearly touching levels, so the energy and moment there may depend on the cell and the k-mesh, and no polaron was sought.", "For the saddle of the hop, the program warned in HSE06+D3(BJ) of excitonic instability.", "In HSE06+D3(BJ) the saddle of the hop has partly filled or nearly touching levels, so the energy and moment there may depend on the cell and the k-mesh, and no polaron was sought."]}, "run_times": ["r²SCAN+rVV10 scan of a sheet's lattice constant in the DFT code (3 atoms): 20 s on 8 vCPUs (AMD EPYC).", "r²SCAN+rVV10 relaxation of a clean slab (48 atoms): 264 s on 16 vCPUs (AMD EPYC).", "search for sites and paths on the learned potential PET-MAD-S v1.6.0 (49 atoms): 44 s on 8 vCPUs (AMD EPYC).", "r²SCAN+rVV10 single points that steer the search in the DFT code, 5 runs (49 atoms): 15 to 29 s each on one H100.", "search for sites and paths on the learned potential PET-OMat-S v1.0.0, corrected to the DFT points so far, 3 runs (49 atoms): 61 to 89 s each on 8 vCPUs (Intel Xeon).", "r²SCAN+rVV10 points that settle a minimum, and its search for lower states, in the DFT code, 2 runs (49 atoms): 39 to 45 s each on one H100.", "r²SCAN+rVV10 points that settle a saddle, and its search for lower states, in the DFT code (49 atoms): 60 s on one H100.", "r²SCAN+rVV10 single point of a clean slab, with the search for lower states, in the DFT code (48 atoms): 236 s on 16 vCPUs (AMD EPYC).", "r²SCAN+rVV10 states of a free atom in the DFT code (1 atoms): 199 s on 8 vCPUs (Intel Xeon).", "r²SCAN+rVV10 single point of a clean slab, for its band edges, in the DFT code (48 atoms): 9 s on one H200.", "r²SCAN+rVV10 single points for the adatom's vibrations in the DFT code, 2 runs (49 atoms): 20 to 36 s each on one H100.", "rev-vdW-DF2 scan of a sheet's lattice constant in the DFT code (3 atoms): 25 s on 8 vCPUs (AMD EPYC).", "rev-vdW-DF2 relaxation of a clean slab, 2 runs (48 atoms): 17 to 152 s each on 16 vCPUs (AMD EPYC).", "rev-vdW-DF2 single point of a clean slab, with the search for lower states, in the DFT code (48 atoms): 123 s on 16 vCPUs (AMD EPYC).", "rev-vdW-DF2 states of a free atom in the DFT code (1 atoms): 137 s on 8 vCPUs (AMD EPYC 9755).", "rev-vdW-DF2 points that settle a minimum, and its search for lower states, in the DFT code (49 atoms): 33 s on one H100.", "rev-vdW-DF2 points that settle a saddle, and its search for lower states, in the DFT code (49 atoms): 42 s on one H100.", "PBEsol scan of a sheet's lattice constant in the DFT code (3 atoms): 18 s on 8 vCPUs (AMD EPYC).", "PBEsol relaxation of a clean slab, 2 runs (48 atoms): 10 to 121 s each on 16 vCPUs (AMD EPYC).", "PBEsol single point of a clean slab, with the search for lower states, in the DFT code (48 atoms): 105 s on 16 vCPUs (AMD EPYC).", "PBEsol states of a free atom in the DFT code (1 atoms): 44 s on 8 vCPUs (Intel Xeon).", "PBEsol points that settle a minimum, and its search for lower states, in the DFT code (49 atoms): 32 s on one H100.", "PBEsol points that settle a saddle, and its search for lower states, in the DFT code (49 atoms): 54 s on one H100.", "HSE06+D3(BJ) single point of a clean slab, with the search for lower states, in the DFT code (48 atoms): 45 s on one H200.", "HSE06+D3(BJ) states of a free atom in the DFT code (1 atoms): 88 s on 8 vCPUs (AMD EPYC).", "HSE06+D3(BJ) single point of a clean slab, for its band edges, in the DFT code (48 atoms): 15 s on one H200.", "HSE06+D3(BJ) single points, with the search for lower states, in the DFT code (49 atoms): 103 s on one H100."]}